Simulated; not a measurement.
{"material": "HfB₂ on InP(001)", "family": "semiconductors under one contact", "design": {"semiconductor": "InP", "face": "(001)", "contact": "HfB2"}, "name": "HfB₂ on InP(001)", "semiconductor": "InP", "semiconductor_face": "(001)", "contact": "HfB2", "contact_structure": "AlB₂ type", "contact_space_group": "P6/mmm", "spin": "none, so any magnetic order is left out", "terminating_element": null, "segregated_element": null, "method": "Periodic cells of alternating semiconductor and contact, each with two interfaces and its own orientation of the contact, which takes the strain. The learned potential PET-MAD chose each cell's endings and arrangement. Our DFT code then relaxed all but the semiconductor's middle in r²SCAN (PAW, 480 eV). A barrier joins r²SCAN's Fermi level to the bulk's HSE06 band edges through the electrostatic potential in that middle, with spin–orbit coupling in the valence edge. It and the interface energy are means of the cell's two interfaces. The interface energy is against the bulk semiconductor and the strained contact, whose strain energy is the learned potential's, at the chemical potentials given, which are in the middle of any range that is left free, and against the pure element for any added atoms. That with no reservoir has each cell at the potentials that favour it least, of those that the two crystals allow. A relaxation has settled once its forces are under 0.12 eV/Å and the next step promises under 0.03 eV, or once they are under 0.35 eV/Å and two steps have gained under 0.03 eV.", "check_against_measurements": {"summary": "The calculated electron barriers were compared with 84 published values, for cleanly laid metals and a few silicides on 16 semiconductors, and their difference between two semiconductors under one contact was 0.42 eV off (root mean square), or 0.38 eV without two partly finished cases. Diamond, SiC, GaN and ZnO were then set aside, as their barriers had been 0.6 to 1.2 eV off in separate checks of changing the contact, and on the other eleven it was 0.30 eV off, against 0.58 eV for predicting none, with barriers that were 0.16 eV too low on average, and nearly 0.4 eV on ZnS, ZnTe and CdTe. The difference between two contacts on one III–V crystal was worse than predicting none, and so was that between two nitrides or other such compounds on Si or Ge. On Ge, counting a later comparison, six of the seven contacts that were calculated under 0.35 eV measure 0.49 to 0.60. The ordered alloys, InAs, GaSb, AlSb, AlP, BP, BAs, BeTe, CdSe, the polar faces of CdS, compound contacts on any of these but Si and Ge, hole barriers, interface energies and the effect of changing the face are unchecked.", "properties": {"electron barrier": {"bar": "missed, with an error in a change of 0.42 eV, against a bar of 0.40 and 1.50 for predicting no change, once two partly finished cases are counted", "least_change_taken_as_resolved": "0.45 eV"}}, "failed": {"a barrier's change between two contacts on one III–V crystal": "an error in a change of 0.22 eV, against a bar of 0.40 and 0.17 for predicting no change", "a barrier's change between two nitrides or other such compounds on Si or Ge": "an error in a change of 0.36 eV, against a bar of 0.40 and 0.26 for predicting no change"}}, "notes": ["every interface is clean and at 0 K; the search lets the outer 3 to 4 Å of each crystal mix, which for a reactive metal can take up most or all of the contact, as that may be only 11 Å thick", "the search is short and can miss the lowest arrangement, and the barriers have no image lowering or band bending", "the k-mesh is shifted to leave out the zone's centre, so states at a band's very edge aren't sampled; a negative barrier means that the Fermi level lies in the band, and its size is rough", "VASP supplied the band edges' small steps from the k-mesh to the true extrema, and the spin–orbit shift"], "caution": "Some of these results are doubtful; see the notes after them.", "electron_barrier_eV": 0.31, "hole_barrier_eV": 1.03, "hse06_band_gap_eV": 1.34, "interface_energy_J_per_m2": 1.49, "interface_energy_with_no_reservoir_J_per_m2": 3.02, "values_are": "means over the cells", "cells_without_a_result": 0, "barrier_standard_error_eV": 0.09, "barrier_standard_error_is": "from these cells' scatter", "chemical_potentials_against_the_elements_eV": {"In": -0.38, "P": -0.38, "Hf": -1.6, "B": -0.8}, "cells": [{"contact_face": "(10-10)", "contact_strains_percent": [-0.2, -4.0], "area_angstrom2": 104.6, "formula": "B100Hf60In49P57", "electron_barrier_eV": 0.37, "hole_barrier_eV": 0.96, "interface_energy_J_per_m2": 1.67, "k_mesh": [4, 2, 1], "largest_force_eV_per_angstrom": 0.066, "relaxation_settled": true, "thickest_mixed_layer_angstrom": 0.0, "contact_atoms": 160, "contact_atoms_over_3.6_angstrom_from_the_semiconductors": 105, "structure_from_the_learned_potential": {"lattice_angstrom": [[4.174, 8.349, 0.0], [-8.349, 8.349, 0.0], [-2.118, 7.352, 41.092]], "species": ["Hf", "Hf", "Hf", "Hf", "Hf", "Hf", "Hf", "Hf", "Hf", "Hf", "B", "B", "B", "B", "B", "B", "B", "B", "B", "B", "B", "B", "B", "B", "B", "B", "B", "B", "B", "B", "Hf", "Hf", "Hf", "Hf", "Hf", "Hf", "Hf", "Hf", "Hf", "Hf", "P", "P", "P", "P", "P", "P", "P", "P", "In", "In", "In", "In", "In", "In", "P", "P", "P", "P", "P", "P", "In", "In", "In", "In", "In", "In", "P", "P", "P", "P", "P", "P", "In", "In", "In", "In", "In", "In", "P", "P", "P", "P", "P", "P", "In", "In", "In", "In", "In", "In", "P", "P", "P", "P", "P", "P", "In", "In", "In", "In", "In", "In", "P", "P", "P", "P", "P", "P", "In", "In", "In", "In", "In", "In", "P", "P", "P", "P", "P", "P", "In", "In", "In", "In", "In", "In", "P", "P", "P", "P", "P", "P", "In", "In", "In", "In", "In", "In", "P", "P", "In", "P", "P", "P", "P", "P", "Hf", "Hf", "Hf", "Hf", "Hf", "Hf", "Hf", "Hf", "Hf", "Hf", "B", "B", "B", "B", "B", "B", "B", "B", "B", "B", "B", "B", "B", "B", "B", "B", "B", "B", "B", "B", "Hf", "Hf", "Hf", "Hf", "Hf", "Hf", "Hf", "Hf", "Hf", "Hf", "B", "B", "B", "B", "B", "B", "B", "B", "B", "B", "B", "B", "B", "B", "B", "B", "B", "B", "B", "B", "Hf", "Hf", "Hf", "Hf", "Hf", "Hf", "Hf", "Hf", "Hf", "Hf", "B", "B", "B", "B", "B", "B", "B", "B", "B", "B", "B", "B", "B", "B", "B", "B", "B", "B", "B", "B", "Hf", "Hf", "Hf", "Hf", "Hf", "Hf", "Hf", "Hf", "Hf", "Hf", "B", "B", "B", "B", "B", "B", "B", "B", "B", "B", "B", "B", "B", "B", "B", "B", "B", "B", "B", "B"], "cartesian_positions_angstrom": [[-5.06, 13.084, -16.366], [2.464, 8.073, -16.363], [0.364, 3.899, -16.362], [-7.144, 8.907, -16.35], [-2.134, 13.921, -16.341], [-0.456, 7.245, -16.343], [-4.217, 9.748, -16.33], [-3.381, 6.41, -16.324], [-2.541, 3.068, -16.325], [-1.287, 10.582, -16.313], [1.414, 5.978, -15.477], [-4.014, 15.166, -15.449], [-5.268, 7.657, -15.431], [-1.505, 5.162, -15.433], [-6.111, 11.004, -15.434], [-3.181, 11.838, -15.418], [0.609, 9.318, -15.41], [-0.67, 1.808, -15.41], [-0.249, 12.673, -15.4], [-2.325, 8.49, -15.393], [-0.041, 5.568, -14.66], [2.857, 6.384, -14.627], [-4.658, 11.442, -14.581], [0.784, 2.229, -14.576], [-6.738, 7.246, -14.56], [2.074, 9.721, -14.544], [-2.962, 4.761, -14.535], [-3.791, 8.066, -14.529], [-1.718, 12.251, -14.525], [-0.843, 8.904, -14.522], [-5.695, 9.335, -13.657], [1.765, 4.336, -13.625], [1.064, 7.593, -13.617], [-4.894, 6.019, -13.597], [3.929, 8.418, -13.588], [-3.66, 13.563, -13.583], [-2.763, 10.174, -13.574], [0.245, 10.992, -13.571], [-1.058, 3.508, -13.561], [-1.84, 6.819, -13.548], [-4.699, 11.452, -12.493], [-1.716, 12.263, -12.475], [-2.957, 4.791, -12.464], [-3.865, 8.061, -12.452], [-0.769, 8.944, -12.444], [0.706, 2.108, -12.323], [0.176, 5.716, -11.953], [-4.286, 15.156, -11.586], [2.014, 10.383, -10.76], [-6.14, 6.316, -10.531], [-2.805, 10.426, -10.236], [-1.793, 6.126, -10.214], [2.037, 6.295, -10.192], [-5.912, 10.442, -10.162], [-2.072, 3.969, -8.919], [-2.105, 12.582, -8.932], [-2.067, 8.301, -8.89], [2.021, 8.482, -8.899], [-6.211, 8.292, -8.834], [2.077, 4.2, -8.775], [-0.021, 0.022, -7.45], [-0.04, 4.145, -7.352], [-0.007, 8.395, -7.366], [-0.018, 12.496, -7.458], [-4.149, 8.293, -7.343], [-4.131, 12.573, -7.35], [-0.002, 2.064, -5.901], [-0.005, 6.271, -5.924], [-0.008, 10.464, -5.902], [-4.167, 6.2, -5.911], [-4.157, 10.433, -5.923], [-4.177, 14.66, -5.909], [-6.262, 6.262, -4.428], [-6.262, 10.436, -4.428], [2.087, 6.262, -4.428], [-2.087, 2.087, -4.428], [-2.087, 6.262, -4.428], [-2.087, 10.436, -4.428], [-6.262, 8.349, -2.952], [2.087, 4.174, -2.952], [2.087, 8.349, -2.952], [-2.087, 4.174, -2.952], [-2.087, 8.349, -2.952], [-2.087, 12.524, -2.952], [0.0, 12.524, -1.476], [-4.174, 8.349, -1.476], [-4.174, 12.524, -1.476], [0.0, 0.0, -1.476], [0.0, 4.174, -1.476], [0.0, 8.349, -1.476], [-4.174, 6.262, 0.0], [-4.174, 10.436, 0.0], [-4.174, 14.611, 0.0], [0.0, 2.087, 0.0], [0.0, 6.262, 0.0], [0.0, 10.436, 0.0], [-2.087, 2.087, 1.476], [-2.087, 6.262, 1.476], [-2.087, 10.436, 1.476], [-2.087, 14.611, 1.476], [-6.262, 10.436, 1.476], [2.087, 6.262, 1.476], [-2.087, 4.174, 2.952], [-2.087, 8.349, 2.952], [-2.087, 12.524, 2.952], [-6.262, 8.349, 2.952], [2.087, 4.174, 2.952], [2.087, 8.349, 2.952], [0.0, 0.0, 4.428], [0.0, 4.174, 4.428], [0.0, 8.349, 4.428], [-4.174, 4.174, 4.428], [-4.174, 8.349, 4.428], [-4.174, 12.524, 4.428], [-0.032, 2.076, 5.93], [0.007, 6.255, 5.926], [0.03, 10.421, 5.888], [-4.227, 6.284, 5.862], [-4.177, 10.427, 5.929], [-4.124, 14.621, 5.917], [-2.056, 14.684, 7.442], [-6.291, 10.398, 7.392], [2.144, 6.255, 7.368], [-2.115, 2.1, 7.447], [-2.164, 6.229, 7.308], [-2.04, 10.439, 7.362], [-1.975, 12.544, 8.784], [-2.359, 4.218, 8.859], [2.043, 4.136, 8.832], [-2.042, 8.299, 8.81], [2.162, 8.334, 8.913], [-6.252, 8.402, 9.041], [-0.16, 4.665, 10.11], [-4.125, 12.454, 10.129], [0.05, 7.53, 10.112], [-4.034, 8.56, 10.383], [-4.202, 16.609, 10.591], [-0.18, 12.613, 10.719], [-3.279, 10.634, 11.656], [-3.993, 14.357, 11.713], [-0.94, 2.466, 11.76], [0.14, 9.978, 12.675], [-2.043, 5.893, 12.695], [1.048, 6.718, 12.714], [-6.54, 11.632, 12.729], [-5.711, 8.253, 12.74], [-1.808, 11.262, 13.758], [-3.049, 3.781, 13.782], [-5.452, 13.757, 13.812], [-0.083, 4.615, 13.816], [-2.604, 14.564, 13.848], [-4.636, 10.387, 13.848], [-0.926, 7.931, 13.849], [2.083, 8.752, 13.867], [-7.592, 9.543, 13.89], [-3.851, 7.077, 13.912], [-4.89, 4.99, 14.771], [0.134, 10.005, 14.764], [-6.548, 11.658, 14.787], [-1.121, 2.503, 14.785], [-1.962, 5.83, 14.789], [0.983, 6.673, 14.793], [-2.79, 9.148, 14.799], [-3.623, 12.49, 14.812], [-4.441, 15.84, 14.82], [-5.715, 8.323, 14.835], [1.595, 10.43, 15.633], [-1.334, 9.592, 15.645], [0.334, 2.908, 15.655], [-0.49, 6.252, 15.652], [-2.163, 12.91, 15.668], [-3.426, 5.396, 15.664], [-5.082, 12.076, 15.668], [2.444, 7.073, 15.672], [-7.172, 7.894, 15.692], [-4.245, 8.745, 15.694], [-0.29, 11.671, 16.558], [0.556, 8.339, 16.563], [-1.538, 4.157, 16.563], [1.39, 4.993, 16.567], [-3.204, 10.832, 16.585], [-6.13, 10.003, 16.585], [-4.04, 14.166, 16.591], [-0.701, 0.823, 16.588], [-5.295, 6.646, 16.593], [-2.37, 7.498, 16.588], [-2.161, 12.913, 17.516], [-1.322, 9.585, 17.5], [-0.489, 6.242, 17.494], [2.43, 7.076, 17.509], [-5.088, 12.082, 17.509], [-4.252, 8.743, 17.516], [-3.413, 5.4, 17.503], [1.59, 10.422, 17.495], [0.344, 2.909, 17.503], [-7.168, 7.91, 17.521], [-3.625, 12.5, 18.405], [-2.788, 9.165, 18.402], [-1.951, 5.822, 18.394], [0.97, 6.66, 18.397], [-6.547, 11.67, 18.403], [-5.711, 8.327, 18.412], [-4.875, 4.983, 18.404], [0.134, 10.003, 18.394], [-1.119, 2.489, 18.394], [-4.458, 15.842, 18.408], [-4.67, 10.418, 19.31], [-3.831, 7.077, 19.306], [-2.995, 3.738, 19.301], [-0.073, 4.576, 19.302], [-7.59, 9.586, 19.309], [-2.58, 14.591, 19.312], [-1.744, 11.251, 19.306], [-0.907, 7.914, 19.3], [2.012, 8.751, 19.303], [-5.503, 13.758, 19.308], [-3.626, 12.502, 20.218], [-2.787, 9.164, 20.216], [-1.95, 5.824, 20.21], [0.97, 6.66, 20.215], [-6.546, 11.669, 20.22], [-5.711, 8.33, 20.222], [-4.874, 4.987, 20.214], [0.136, 9.998, 20.213], [-1.117, 2.485, 20.215], [-4.459, 15.844, 20.221], [-5.088, 12.086, 21.117], [-4.251, 8.748, 21.116], [-3.413, 5.406, 21.105], [-0.489, 6.242, 21.11], [0.344, 2.902, 21.118], [-7.173, 7.914, 21.121], [-2.166, 12.92, 21.111], [-1.327, 9.58, 21.111], [1.597, 10.415, 21.112], [2.431, 7.078, 21.118], [-6.129, 10.003, 22.029], [-5.295, 6.664, 22.016], [-0.284, 11.668, 22.011], [-1.532, 4.155, 22.016], [-0.7, 0.818, 22.028], [-4.043, 14.178, 22.025], [-3.209, 10.836, 22.02], [-2.369, 7.497, 22.014], [0.555, 8.331, 22.02], [1.388, 4.992, 22.024], [-5.087, 12.087, 22.936], [-4.249, 8.748, 22.932], [-3.414, 5.407, 22.91], [-0.49, 6.241, 22.924], [0.345, 2.902, 22.942], [-7.17, 7.916, 22.941], [-2.166, 12.921, 22.92], [-1.327, 9.579, 22.924], [1.597, 10.415, 22.931], [2.433, 7.078, 22.94], [-6.542, 11.67, 23.845], [-5.71, 8.334, 23.833], [-4.878, 4.99, 23.792], [-1.952, 5.822, 23.804], [-1.115, 2.483, 23.835], [-4.455, 15.847, 23.846], [-3.632, 12.506, 23.82], [-2.787, 9.165, 23.821], [0.13, 9.996, 23.818], [0.973, 6.659, 23.829]]}, "structure_relaxed_in_r2scan": {"lattice_angstrom": [[4.174, 8.349, 0.0], [-8.349, 8.349, 0.0], [-2.027, 7.351, 41.193]], "species": ["Hf", "Hf", "Hf", "Hf", "Hf", "Hf", "Hf", "Hf", "Hf", "Hf", "B", "B", "B", "B", "B", "B", "B", "B", "B", "B", "B", "B", "B", "B", "B", "B", "B", "B", "B", "B", "Hf", "Hf", "Hf", "Hf", "Hf", "Hf", "Hf", "Hf", "Hf", "Hf", "P", "P", "P", "P", "P", "P", "P", "P", "In", "In", "In", "In", "In", "In", "P", "P", "P", "P", "P", "P", "In", "In", "In", "In", "In", "In", "P", "P", "P", "P", "P", "P", "In", "In", "In", "In", "In", "In", "P", "P", "P", "P", "P", "P", "In", "In", "In", "In", "In", "In", "P", "P", "P", "P", "P", "P", "In", "In", "In", "In", "In", "In", "P", "P", "P", "P", "P", "P", "In", "In", "In", "In", "In", "In", "P", "P", "P", "P", "P", "P", "In", "In", "In", "In", "In", "In", "P", "P", "P", "P", "P", "P", "In", "In", "In", "In", "In", "In", "P", "P", "In", "P", "P", "P", "P", "P", "Hf", "Hf", "Hf", "Hf", "Hf", "Hf", "Hf", "Hf", "Hf", "Hf", "B", "B", "B", "B", "B", "B", "B", "B", "B", "B", "B", "B", "B", "B", "B", "B", "B", "B", "B", "B", "Hf", "Hf", "Hf", "Hf", "Hf", "Hf", "Hf", "Hf", "Hf", "Hf", "B", "B", "B", "B", "B", "B", "B", "B", "B", "B", "B", "B", "B", "B", "B", "B", "B", "B", "B", "B", "Hf", "Hf", "Hf", "Hf", "Hf", "Hf", "Hf", "Hf", "Hf", "Hf", "B", "B", "B", "B", "B", "B", "B", "B", "B", "B", "B", "B", "B", "B", "B", "B", "B", "B", "B", "B", "Hf", "Hf", "Hf", "Hf", "Hf", "Hf", "Hf", "Hf", "Hf", "Hf", "B", "B", "B", "B", "B", "B", "B", "B", "B", "B", "B", "B", "B", "B", "B", "B", "B", "B", "B", "B"], "cartesian_positions_angstrom": [[-5.157, 13.091, -16.404], [2.37, 8.058, -16.415], [0.271, 3.9, -16.42], [-7.238, 8.904, -16.392], [-2.227, 13.927, -16.383], [-0.55, 7.245, -16.398], [-4.31, 9.746, -16.37], [-3.479, 6.418, -16.375], [-2.64, 3.067, -16.403], [-1.383, 10.578, -16.356], [1.312, 5.978, -15.514], [-4.11, 15.166, -15.485], [-5.357, 7.668, -15.466], [-1.604, 5.157, -15.506], [-6.204, 11.006, -15.48], [-3.276, 11.846, -15.46], [0.516, 9.321, -15.467], [-0.768, 1.799, -15.495], [-0.344, 12.672, -15.461], [-2.418, 8.495, -15.434], [-0.158, 5.551, -14.687], [2.761, 6.385, -14.651], [-4.758, 11.444, -14.605], [0.68, 2.225, -14.616], [-6.824, 7.244, -14.608], [1.978, 9.728, -14.601], [-3.058, 4.757, -14.602], [-3.878, 8.071, -14.548], [-1.807, 12.266, -14.576], [-0.935, 8.909, -14.584], [-5.788, 9.344, -13.668], [1.628, 4.383, -13.618], [0.959, 7.59, -13.66], [-4.962, 6.017, -13.628], [3.835, 8.412, -13.624], [-3.77, 13.562, -13.602], [-2.844, 10.209, -13.563], [0.154, 10.982, -13.606], [-1.178, 3.466, -13.694], [-1.929, 6.816, -13.598], [-4.814, 11.462, -12.51], [-1.772, 12.314, -12.536], [-2.956, 4.769, -12.528], [-3.975, 8.059, -12.442], [-0.87, 8.927, -12.496], [0.587, 2.156, -12.49], [0.454, 5.884, -11.754], [-4.188, 15.187, -11.582], [1.837, 10.329, -10.698], [-6.172, 6.32, -10.422], [-2.618, 10.334, -10.345], [-1.64, 6.156, -10.274], [2.248, 6.335, -10.032], [-5.542, 10.437, -10.072], [-2.038, 4.023, -8.968], [-2.028, 12.508, -8.962], [-1.98, 8.274, -8.891], [2.119, 8.515, -8.797], [-6.156, 8.324, -8.796], [2.146, 4.164, -8.737], [0.055, 0.041, -7.382], [-0.007, 4.146, -7.376], [0.053, 8.376, -7.334], [0.046, 12.508, -7.466], [-4.061, 8.282, -7.344], [-4.056, 12.541, -7.349], [0.009, 2.093, -5.878], [-0.0, 6.254, -5.909], [-0.002, 10.474, -5.9], [-4.158, 6.201, -5.903], [-4.14, 10.416, -5.91], [-4.161, 14.637, -5.904], [-6.262, 6.262, -4.428], [-6.262, 10.436, -4.428], [2.087, 6.262, -4.428], [-2.087, 2.087, -4.428], [-2.087, 6.262, -4.428], [-2.087, 10.436, -4.428], [-6.262, 8.349, -2.952], [2.087, 4.174, -2.952], [2.087, 8.349, -2.952], [-2.087, 4.174, -2.952], [-2.087, 8.349, -2.952], [-2.087, 12.524, -2.952], [0.0, 12.524, -1.476], [-4.174, 8.349, -1.476], [-4.174, 12.524, -1.476], [0.0, 0.0, -1.476], [0.0, 4.174, -1.476], [0.0, 8.349, -1.476], [-4.174, 6.262, 0.0], [-4.174, 10.436, 0.0], [-4.174, 14.611, 0.0], [0.0, 2.087, 0.0], [0.0, 6.262, 0.0], [0.0, 10.436, 0.0], [-2.087, 2.087, 1.476], [-2.087, 6.262, 1.476], [-2.087, 10.436, 1.476], [-2.087, 14.611, 1.476], [-6.262, 10.436, 1.476], [2.087, 6.262, 1.476], [-2.087, 4.174, 2.952], [-2.087, 8.349, 2.952], [-2.087, 12.524, 2.952], [-6.262, 8.349, 2.952], [2.087, 4.174, 2.952], [2.087, 8.349, 2.952], [0.0, 0.0, 4.428], [0.0, 4.174, 4.428], [0.0, 8.349, 4.428], [-4.174, 4.174, 4.428], [-4.174, 8.349, 4.428], [-4.174, 12.524, 4.428], [-0.026, 2.079, 5.919], [0.017, 6.254, 5.912], [0.04, 10.424, 5.873], [-4.207, 6.286, 5.854], [-4.169, 10.428, 5.92], [-4.122, 14.623, 5.913], [-2.037, 14.686, 7.421], [-6.283, 10.42, 7.377], [2.144, 6.242, 7.367], [-2.107, 2.106, 7.433], [-2.144, 6.218, 7.302], [-2.024, 10.446, 7.339], [-1.98, 12.553, 8.759], [-2.372, 4.207, 8.846], [2.022, 4.137, 8.846], [-1.981, 8.299, 8.791], [2.161, 8.339, 8.891], [-6.236, 8.408, 9.014], [-0.194, 4.618, 10.152], [-4.127, 12.486, 10.096], [0.081, 7.466, 10.112], [-4.005, 8.75, 10.231], [-4.196, 16.579, 10.552], [-0.217, 12.535, 10.717], [-3.242, 10.67, 11.619], [-3.965, 14.361, 11.692], [-1.014, 2.409, 11.74], [0.137, 9.984, 12.728], [-2.057, 5.896, 12.693], [1.044, 6.727, 12.668], [-6.534, 11.635, 12.74], [-5.706, 8.242, 12.739], [-1.813, 11.242, 13.776], [-3.066, 3.778, 13.779], [-5.455, 13.765, 13.796], [-0.087, 4.622, 13.773], [-2.608, 14.576, 13.863], [-4.632, 10.375, 13.834], [-0.925, 7.931, 13.861], [2.06, 8.736, 13.889], [-7.584, 9.557, 13.887], [-3.856, 7.073, 13.936], [-4.899, 4.99, 14.768], [0.128, 10.002, 14.791], [-6.548, 11.663, 14.788], [-1.132, 2.503, 14.768], [-1.969, 5.831, 14.793], [0.98, 6.668, 14.784], [-2.792, 9.15, 14.801], [-3.622, 12.496, 14.804], [-4.445, 15.839, 14.817], [-5.719, 8.326, 14.824], [1.594, 10.43, 15.643], [-1.338, 9.585, 15.671], [0.326, 2.911, 15.646], [-0.495, 6.252, 15.651], [-2.169, 12.913, 15.669], [-3.431, 5.4, 15.667], [-5.083, 12.08, 15.664], [2.441, 7.073, 15.682], [-7.178, 7.899, 15.693], [-4.25, 8.749, 15.698], [-0.292, 11.667, 16.572], [0.554, 8.336, 16.576], [-1.542, 4.16, 16.567], [1.385, 4.99, 16.572], [-3.206, 10.837, 16.59], [-6.134, 10.003, 16.589], [-4.042, 14.161, 16.591], [-0.702, 0.82, 16.595], [-5.303, 6.647, 16.605], [-2.376, 7.498, 16.597], [-2.165, 12.915, 17.521], [-1.325, 9.584, 17.513], [-0.494, 6.242, 17.501], [2.424, 7.074, 17.518], [-5.093, 12.084, 17.511], [-4.258, 8.746, 17.523], [-3.416, 5.399, 17.508], [1.588, 10.423, 17.502], [0.34, 2.913, 17.502], [-7.172, 7.913, 17.524], [-3.63, 12.501, 18.415], [-2.791, 9.168, 18.414], [-1.954, 5.821, 18.408], [0.965, 6.661, 18.41], [-6.551, 11.671, 18.412], [-5.715, 8.327, 18.424], [-4.878, 4.982, 18.414], [0.13, 10.005, 18.411], [-1.122, 2.49, 18.402], [-4.463, 15.843, 18.419], [-4.673, 10.417, 19.326], [-3.835, 7.073, 19.324], [-2.999, 3.738, 19.323], [-0.077, 4.573, 19.321], [-7.595, 9.585, 19.327], [-2.582, 14.59, 19.326], [-1.749, 11.25, 19.324], [-0.912, 7.913, 19.323], [2.01, 8.748, 19.322], [-5.507, 13.756, 19.324], [-3.63, 12.503, 20.242], [-2.791, 9.163, 20.24], [-1.955, 5.822, 20.238], [0.965, 6.66, 20.244], [-6.55, 11.672, 20.246], [-5.715, 8.332, 20.245], [-4.878, 4.987, 20.238], [0.132, 9.998, 20.241], [-1.12, 2.487, 20.244], [-4.463, 15.846, 20.247], [-5.092, 12.09, 21.144], [-4.254, 8.748, 21.142], [-3.417, 5.404, 21.135], [-0.493, 6.241, 21.142], [0.339, 2.903, 21.149], [-7.176, 7.916, 21.148], [-2.168, 12.921, 21.139], [-1.328, 9.579, 21.14], [1.595, 10.414, 21.146], [2.428, 7.081, 21.147], [-6.13, 10.0, 22.064], [-5.297, 6.661, 22.055], [-0.287, 11.665, 22.053], [-1.535, 4.154, 22.057], [-0.704, 0.818, 22.069], [-4.046, 14.177, 22.061], [-3.213, 10.833, 22.052], [-2.372, 7.492, 22.057], [0.55, 8.33, 22.066], [1.382, 4.991, 22.066], [-5.092, 12.088, 22.971], [-4.253, 8.745, 22.97], [-3.418, 5.404, 22.956], [-0.492, 6.241, 22.971], [0.34, 2.903, 22.987], [-7.176, 7.915, 22.982], [-2.171, 12.923, 22.961], [-1.33, 9.581, 22.966], [1.594, 10.415, 22.983], [2.431, 7.081, 22.983], [-6.548, 11.675, 23.89], [-5.716, 8.334, 23.878], [-4.883, 4.985, 23.845], [-1.955, 5.821, 23.86], [-1.116, 2.483, 23.892], [-4.46, 15.849, 23.894], [-3.638, 12.506, 23.861], [-2.79, 9.161, 23.864], [0.129, 9.994, 23.878], [0.974, 6.665, 23.881]]}}, {"contact_face": "(0001)", "contact_strains_percent": [4.7, -2.3], "area_angstrom2": 104.6, "formula": "B96Hf60In48P56", "electron_barrier_eV": 0.13, "hole_barrier_eV": 1.21, "interface_energy_J_per_m2": 1.56, "k_mesh": [4, 2, 1], "largest_force_eV_per_angstrom": 0.093, "relaxation_settled": true, "thickest_mixed_layer_angstrom": 0.0, "contact_atoms": 156, "contact_atoms_over_3.6_angstrom_from_the_semiconductors": 124, "structure_from_the_learned_potential": {"lattice_angstrom": [[4.174, 8.349, 0.0], [-8.349, 8.349, 0.0], [-2.663, -1.623, 41.279]], "species": ["B", "B", "B", "B", "B", "B", "B", "B", "B", "B", "B", "B", "B", "B", "B", "B", "B", "B", "B", "B", "B", "B", "B", "B", "Hf", "Hf", "Hf", "Hf", "Hf", "Hf", "Hf", "Hf", "Hf", "Hf", "Hf", "Hf", "P", "P", "P", "P", "P", "P", "P", "In", "In", "In", "In", "In", "In", "P", "P", "P", "P", "P", "P", "In", "In", "In", "In", "In", "In", "P", "P", "P", "P", "P", "P", "In", "In", "In", "In", "In", "In", "P", "P", "P", "P", "P", "P", "In", "In", "In", "In", "In", "In", "P", "P", "P", "P", "P", "P", "In", "In", "In", "In", "In", "In", "P", "P", "P", "P", "P", "P", "In", "In", "In", "In", "In", "In", "P", "P", "P", "P", "P", "P", "In", "In", "In", "In", "In", "In", "P", "P", "P", "P", "P", "P", "In", "In", "In", "In", "In", "In", "P", "P", "P", "P", "P", "P", "P", "Hf", "Hf", "Hf", "Hf", "Hf", "Hf", "Hf", "Hf", "Hf", "Hf", "Hf", "Hf", "B", "B", "B", "B", "B", "B", "B", "B", "B", "B", "B", "B", "B", "B", "B", "B", "B", "B", "B", "B", "B", "B", "B", "B", "Hf", "Hf", "Hf", "Hf", "Hf", "Hf", "Hf", "Hf", "Hf", "Hf", "Hf", "Hf", "B", "B", "B", "B", "B", "B", "B", "B", "B", "B", "B", "B", "B", "B", "B", "B", "B", "B", "B", "B", "B", "B", "B", "B", "Hf", "Hf", "Hf", "Hf", "Hf", "Hf", "Hf", "Hf", "Hf", "Hf", "Hf", "Hf", "B", "B", "B", "B", "B", "B", "B", "B", "B", "B", "B", "B", "B", "B", "B", "B", "B", "B", "B", "B", "B", "B", "B", "B", "Hf", "Hf", "Hf", "Hf", "Hf", "Hf", "Hf", "Hf", "Hf", "Hf", "Hf", "Hf"], "cartesian_positions_angstrom": [[-1.8, 10.197, -15.462], [-1.903, 12.071, -15.448], [-1.545, 6.472, -15.447], [-0.056, 7.397, -15.444], [0.192, 3.654, -15.44], [1.58, 6.462, -15.433], [1.328, 10.172, -15.433], [1.694, 4.58, -15.432], [-0.157, 9.26, -15.433], [-4.922, 10.182, -15.427], [-3.304, 9.274, -15.426], [-1.438, 4.598, -15.425], [-3.635, 14.817, -15.418], [-2.944, 3.69, -15.422], [-3.531, 12.983, -15.418], [-4.57, 4.641, -15.419], [-5.026, 12.026, -15.417], [-3.181, 7.394, -15.414], [0.29, 1.832, -15.407], [3.072, 7.389, -15.403], [-4.672, 6.469, -15.408], [-6.415, 9.256, -15.395], [-6.312, 7.393, -15.39], [2.956, 9.244, -15.392], [-1.663, 8.363, -13.802], [0.109, 5.474, -13.792], [-0.339, 11.152, -13.779], [-5.162, 13.887, -13.763], [-3.373, 11.13, -13.77], [-7.941, 8.344, -13.741], [-3.015, 5.559, -13.744], [-1.358, 2.731, -13.726], [1.403, 8.284, -13.716], [-4.783, 8.328, -13.72], [-2.007, 13.898, -13.684], [-6.535, 11.091, -13.684], [0.974, 10.126, -11.983], [-0.66, 7.018, -11.948], [-4.718, 10.182, -11.904], [-3.768, 14.882, -11.889], [-4.403, 6.524, -11.828], [0.079, 3.851, -11.816], [0.167, 1.655, -11.701], [-2.031, 10.582, -11.029], [1.993, 6.239, -10.896], [-2.337, 6.362, -10.195], [-2.061, 14.593, -10.06], [-6.239, 10.384, -9.941], [-1.874, 1.973, -9.918], [-2.152, 8.608, -9.017], [-2.058, 12.336, -8.978], [2.091, 4.347, -8.958], [2.105, 8.058, -8.874], [-2.068, 4.232, -8.801], [-6.265, 8.285, -8.598], [-0.083, -0.073, -7.265], [0.065, 4.255, -7.363], [-0.062, 8.35, -7.505], [-0.038, 12.476, -7.37], [-4.068, 8.401, -7.313], [-4.157, 12.514, -7.473], [-0.008, 2.111, -5.937], [-0.01, 6.327, -5.915], [0.004, 10.387, -5.93], [-4.16, 6.249, -5.929], [-4.176, 10.492, -5.899], [-4.166, 14.523, -5.882], [-6.262, 6.262, -4.428], [-6.262, 10.436, -4.428], [2.087, 6.262, -4.428], [-2.087, 2.087, -4.428], [-2.087, 6.262, -4.428], [-2.087, 10.436, -4.428], [-6.262, 8.349, -2.952], [2.087, 4.174, -2.952], [2.087, 8.349, -2.952], [-2.087, 4.174, -2.952], [-2.087, 8.349, -2.952], [-2.087, 12.524, -2.952], [0.0, 12.524, -1.476], [-4.174, 8.349, -1.476], [-4.174, 12.524, -1.476], [0.0, 0.0, -1.476], [0.0, 4.174, -1.476], [0.0, 8.349, -1.476], [-4.174, 6.262, 0.0], [-4.174, 10.436, 0.0], [-4.174, 14.611, 0.0], [0.0, 2.087, 0.0], [0.0, 6.262, 0.0], [0.0, 10.436, 0.0], [-2.087, 2.087, 1.476], [-2.087, 6.262, 1.476], [-2.087, 10.436, 1.476], [-2.087, 14.611, 1.476], [-6.262, 10.436, 1.476], [2.087, 6.262, 1.476], [-2.087, 4.174, 2.952], [-2.087, 8.349, 2.952], [-2.087, 12.524, 2.952], [-6.262, 8.349, 2.952], [2.087, 4.174, 2.952], [2.087, 8.349, 2.952], [0.0, 0.0, 4.428], [0.0, 4.174, 4.428], [0.0, 8.349, 4.428], [-4.174, 4.174, 4.428], [-4.174, 8.349, 4.428], [-4.174, 12.524, 4.428], [-0.057, 2.072, 5.936], [0.007, 6.273, 5.913], [0.036, 10.443, 5.888], [-4.121, 6.269, 5.942], [-4.162, 10.41, 5.905], [-4.202, 14.625, 5.917], [-2.084, 14.606, 7.318], [-6.278, 10.341, 7.319], [2.06, 6.332, 7.414], [-2.141, 2.08, 7.466], [-2.023, 6.362, 7.451], [-2.039, 10.38, 7.324], [1.998, 4.113, 8.711], [-2.293, 12.49, 8.741], [-1.727, 8.448, 8.95], [-2.211, 4.239, 8.906], [-6.179, 8.284, 8.898], [2.07, 8.36, 9.015], [-3.969, 8.598, 10.132], [-0.281, 12.761, 10.206], [-0.029, 3.872, 10.193], [-4.363, 12.555, 10.262], [-4.105, 16.536, 10.374], [0.266, 8.289, 10.97], [-4.876, 14.518, 11.835], [0.474, 1.922, 11.86], [-4.304, 10.547, 11.891], [0.081, 5.614, 11.978], [-5.743, 5.813, 12.0], [0.208, 11.118, 12.014], [-2.818, 7.503, 12.094], [1.864, 6.704, 13.745], [-6.083, 9.544, 13.746], [-4.678, 12.307, 13.772], [-1.518, 12.258, 13.786], [-3.261, 15.032, 13.786], [0.519, 3.898, 13.808], [-2.946, 9.467, 13.83], [-1.23, 6.713, 13.837], [0.186, 9.442, 13.857], [-0.897, 1.122, 13.843], [-2.593, 3.915, 13.863], [-4.338, 6.701, 13.908], [2.04, 4.852, 15.458], [-6.191, 11.334, 15.457], [-3.076, 11.353, 15.464], [3.43, 7.612, 15.465], [-7.594, 8.557, 15.463], [-3.176, 13.204, 15.466], [-4.814, 14.13, 15.47], [-4.57, 10.427, 15.474], [-5.966, 7.651, 15.479], [0.654, 2.047, 15.478], [-1.434, 10.411, 15.49], [-4.465, 8.579, 15.487], [-0.979, 2.975, 15.491], [-4.216, 4.829, 15.5], [1.685, 10.411, 15.5], [-1.072, 4.839, 15.505], [0.416, 5.76, 15.506], [-2.715, 5.767, 15.518], [0.302, 7.609, 15.515], [0.064, 11.331, 15.516], [-1.684, 14.115, 15.511], [1.794, 8.531, 15.514], [-1.337, 8.55, 15.522], [-2.827, 7.636, 15.546], [-4.346, 6.702, 17.229], [-2.596, 3.911, 17.225], [-0.857, 1.128, 17.211], [-3.3, 15.052, 17.209], [-1.562, 12.266, 17.22], [0.182, 9.483, 17.232], [1.927, 6.691, 17.22], [-4.689, 12.271, 17.2], [-2.954, 9.495, 17.224], [-1.206, 6.694, 17.238], [0.539, 3.91, 17.212], [-6.081, 9.49, 17.205], [-2.828, 7.629, 18.95], [-1.084, 4.84, 18.95], [0.653, 2.061, 18.943], [-5.961, 7.631, 18.943], [-4.219, 4.844, 18.95], [1.699, 10.408, 18.95], [3.437, 7.628, 18.944], [-3.177, 13.196, 18.943], [-1.435, 10.412, 18.949], [0.307, 7.626, 18.951], [2.046, 4.842, 18.944], [-4.569, 10.415, 18.944], [-2.721, 5.77, 18.952], [-0.977, 2.984, 18.948], [-7.589, 8.554, 18.943], [-1.679, 14.122, 18.946], [0.064, 11.337, 18.952], [1.806, 8.552, 18.948], [-4.805, 14.119, 18.943], [-3.07, 11.341, 18.946], [-1.329, 8.554, 18.951], [0.415, 5.767, 18.949], [-6.196, 11.338, 18.942], [-4.462, 8.557, 18.946], [-4.34, 6.702, 20.675], [-2.597, 3.916, 20.679], [-0.857, 1.132, 20.678], [-3.295, 15.05, 20.674], [-1.556, 12.268, 20.675], [0.186, 9.482, 20.677], [1.926, 6.699, 20.675], [-4.686, 12.269, 20.676], [-2.948, 9.486, 20.675], [-1.206, 6.699, 20.676], [0.534, 3.916, 20.676], [-6.078, 9.485, 20.674], [-2.825, 7.63, 22.401], [-1.083, 4.844, 22.405], [0.654, 2.063, 22.404], [-5.957, 7.63, 22.404], [-4.217, 4.846, 22.401], [1.698, 10.408, 22.403], [3.436, 7.625, 22.408], [-3.173, 13.198, 22.404], [-1.433, 10.412, 22.402], [0.308, 7.624, 22.406], [2.045, 4.848, 22.407], [-4.565, 10.415, 22.403], [-2.717, 5.772, 22.402], [-0.976, 2.986, 22.406], [-7.588, 8.552, 22.405], [-1.675, 14.124, 22.403], [0.065, 11.336, 22.404], [1.806, 8.55, 22.406], [-4.805, 14.124, 22.408], [-3.066, 11.341, 22.403], [-1.326, 8.554, 22.402], [0.416, 5.771, 22.408], [-6.196, 11.34, 22.404], [-4.458, 8.557, 22.402], [-4.337, 6.704, 24.13], [-2.595, 3.911, 24.126], [-0.857, 1.126, 24.134], [-3.295, 15.05, 24.145], [-1.553, 12.272, 24.133], [0.186, 9.474, 24.132], [1.925, 6.701, 24.153], [-4.682, 12.279, 24.135], [-2.942, 9.491, 24.127], [-1.205, 6.7, 24.135], [0.538, 3.917, 24.136], [-6.08, 9.491, 24.127]]}, "structure_relaxed_in_r2scan": {"lattice_angstrom": [[4.174, 8.349, 0.0], [-8.349, 8.349, 0.0], [-2.661, -1.625, 41.33]], "species": ["B", "B", "B", "B", "B", "B", "B", "B", "B", "B", "B", "B", "B", "B", "B", "B", "B", "B", "B", "B", "B", "B", "B", "B", "Hf", "Hf", "Hf", "Hf", "Hf", "Hf", "Hf", "Hf", "Hf", "Hf", "Hf", "Hf", "P", "P", "P", "P", "P", "P", "P", "In", "In", "In", "In", "In", "In", "P", "P", "P", "P", "P", "P", "In", "In", "In", "In", "In", "In", "P", "P", "P", "P", "P", "P", "In", "In", "In", "In", "In", "In", "P", "P", "P", "P", "P", "P", "In", "In", "In", "In", "In", "In", "P", "P", "P", "P", "P", "P", "In", "In", "In", "In", "In", "In", "P", "P", "P", "P", "P", "P", "In", "In", "In", "In", "In", "In", "P", "P", "P", "P", "P", "P", "In", "In", "In", "In", "In", "In", "P", "P", "P", "P", "P", "P", "In", "In", "In", "In", "In", "In", "P", "P", "P", "P", "P", "P", "P", "Hf", "Hf", "Hf", "Hf", "Hf", "Hf", "Hf", "Hf", "Hf", "Hf", "Hf", "Hf", "B", "B", "B", "B", "B", "B", "B", "B", "B", "B", "B", "B", "B", "B", "B", "B", "B", "B", "B", "B", "B", "B", "B", "B", "Hf", "Hf", "Hf", "Hf", "Hf", "Hf", "Hf", "Hf", "Hf", "Hf", "Hf", "Hf", "B", "B", "B", "B", "B", "B", "B", "B", "B", "B", "B", "B", "B", "B", "B", "B", "B", "B", "B", "B", "B", "B", "B", "B", "Hf", "Hf", "Hf", "Hf", "Hf", "Hf", "Hf", "Hf", "Hf", "Hf", "Hf", "Hf", "B", "B", "B", "B", "B", "B", "B", "B", "B", "B", "B", "B", "B", "B", "B", "B", "B", "B", "B", "B", "B", "B", "B", "B", "Hf", "Hf", "Hf", "Hf", "Hf", "Hf", "Hf", "Hf", "Hf", "Hf", "Hf", "Hf"], "cartesian_positions_angstrom": [[-1.808, 10.188, -15.474], [-1.913, 12.06, -15.452], [-1.548, 6.458, -15.447], [-0.058, 7.386, -15.445], [0.182, 3.656, -15.44], [1.572, 6.46, -15.436], [1.318, 10.174, -15.446], [1.69, 4.586, -15.432], [-0.173, 9.259, -15.445], [-4.93, 10.186, -15.435], [-3.308, 9.257, -15.448], [-1.445, 4.596, -15.447], [-3.648, 14.81, -15.429], [-2.951, 3.678, -15.433], [-3.538, 12.976, -15.424], [-4.581, 4.631, -15.433], [-5.036, 12.024, -15.424], [-3.194, 7.396, -15.434], [0.281, 1.837, -15.435], [3.067, 7.392, -15.424], [-4.68, 6.462, -15.424], [-6.424, 9.259, -15.416], [-6.317, 7.39, -15.411], [2.95, 9.246, -15.413], [-1.662, 8.331, -13.791], [0.107, 5.464, -13.778], [-0.359, 11.136, -13.791], [-5.156, 13.904, -13.747], [-3.38, 11.097, -13.786], [-7.949, 8.347, -13.763], [-3.048, 5.54, -13.754], [-1.367, 2.738, -13.742], [1.394, 8.318, -13.721], [-4.79, 8.327, -13.72], [-2.012, 13.901, -13.71], [-6.548, 11.088, -13.698], [0.951, 10.214, -11.956], [-0.564, 7.09, -11.907], [-4.694, 10.258, -11.866], [-3.776, 14.909, -11.891], [-4.371, 6.519, -11.814], [0.082, 3.856, -11.786], [0.164, 1.642, -11.744], [-2.003, 10.64, -11.062], [2.011, 6.189, -10.891], [-2.306, 6.367, -10.194], [-2.056, 14.589, -10.076], [-6.252, 10.386, -9.941], [-1.853, 1.971, -9.914], [-2.154, 8.617, -9.016], [-2.054, 12.342, -8.958], [2.084, 4.33, -8.916], [2.114, 8.054, -8.875], [-2.064, 4.228, -8.789], [-6.262, 8.284, -8.597], [-0.078, -0.079, -7.269], [0.057, 4.249, -7.347], [-0.065, 8.352, -7.516], [-0.034, 12.479, -7.368], [-4.06, 8.403, -7.323], [-4.15, 12.505, -7.461], [-0.01, 2.103, -5.919], [-0.01, 6.33, -5.903], [0.005, 10.387, -5.921], [-4.163, 6.254, -5.917], [-4.177, 10.485, -5.882], [-4.166, 14.524, -5.869], [-6.262, 6.262, -4.428], [-6.262, 10.436, -4.428], [2.087, 6.262, -4.428], [-2.087, 2.087, -4.428], [-2.087, 6.262, -4.428], [-2.087, 10.436, -4.428], [-6.262, 8.349, -2.952], [2.087, 4.174, -2.952], [2.087, 8.349, -2.952], [-2.087, 4.174, -2.952], [-2.087, 8.349, -2.952], [-2.087, 12.524, -2.952], [0.0, 12.524, -1.476], [-4.174, 8.349, -1.476], [-4.174, 12.524, -1.476], [0.0, 0.0, -1.476], [0.0, 4.174, -1.476], [0.0, 8.349, -1.476], [-4.174, 6.262, 0.0], [-4.174, 10.436, 0.0], [-4.174, 14.611, 0.0], [0.0, 2.087, 0.0], [0.0, 6.262, 0.0], [0.0, 10.436, 0.0], [-2.087, 2.087, 1.476], [-2.087, 6.262, 1.476], [-2.087, 10.436, 1.476], [-2.087, 14.611, 1.476], [-6.262, 10.436, 1.476], [2.087, 6.262, 1.476], [-2.087, 4.174, 2.952], [-2.087, 8.349, 2.952], [-2.087, 12.524, 2.952], [-6.262, 8.349, 2.952], [2.087, 4.174, 2.952], [2.087, 8.349, 2.952], [0.0, 0.0, 4.428], [0.0, 4.174, 4.428], [0.0, 8.349, 4.428], [-4.174, 4.174, 4.428], [-4.174, 8.349, 4.428], [-4.174, 12.524, 4.428], [-0.06, 2.078, 5.924], [0.009, 6.272, 5.897], [0.027, 10.449, 5.864], [-4.119, 6.27, 5.926], [-4.17, 10.413, 5.886], [-4.204, 14.628, 5.902], [-2.085, 14.614, 7.311], [-6.278, 10.354, 7.319], [2.062, 6.331, 7.411], [-2.154, 2.093, 7.448], [-2.019, 6.38, 7.444], [-2.047, 10.401, 7.316], [2.024, 4.122, 8.713], [-2.289, 12.511, 8.729], [-1.709, 8.47, 8.912], [-2.207, 4.248, 8.877], [-6.163, 8.295, 8.879], [2.072, 8.375, 8.984], [-3.934, 8.604, 10.105], [-0.261, 12.802, 10.184], [-0.026, 3.906, 10.166], [-4.339, 12.574, 10.288], [-4.099, 16.573, 10.335], [0.323, 8.316, 10.995], [-4.878, 14.584, 11.799], [0.437, 1.954, 11.841], [-4.267, 10.536, 11.875], [0.091, 5.614, 11.966], [-5.706, 5.847, 11.989], [0.046, 11.102, 11.986], [-2.834, 7.417, 12.038], [1.865, 6.7, 13.761], [-6.069, 9.53, 13.744], [-4.69, 12.309, 13.753], [-1.52, 12.264, 13.801], [-3.278, 15.022, 13.791], [0.516, 3.898, 13.795], [-2.945, 9.442, 13.823], [-1.224, 6.706, 13.84], [0.202, 9.446, 13.842], [-0.869, 1.107, 13.828], [-2.626, 3.88, 13.815], [-4.336, 6.694, 13.913], [2.038, 4.846, 15.468], [-6.192, 11.333, 15.464], [-3.077, 11.344, 15.466], [3.424, 7.608, 15.47], [-7.589, 8.55, 15.472], [-3.186, 13.196, 15.473], [-4.822, 14.131, 15.476], [-4.568, 10.414, 15.474], [-5.969, 7.642, 15.487], [0.655, 2.038, 15.474], [-1.435, 10.405, 15.486], [-4.459, 8.568, 15.495], [-0.984, 2.975, 15.487], [-4.216, 4.823, 15.506], [1.692, 10.398, 15.504], [-1.081, 4.827, 15.498], [0.414, 5.757, 15.502], [-2.71, 5.755, 15.517], [0.302, 7.608, 15.505], [0.065, 11.325, 15.507], [-1.69, 14.113, 15.511], [1.797, 8.533, 15.51], [-1.33, 8.545, 15.515], [-2.822, 7.627, 15.535], [-4.345, 6.697, 17.233], [-2.599, 3.907, 17.23], [-0.859, 1.123, 17.222], [-3.301, 15.045, 17.218], [-1.562, 12.258, 17.222], [0.182, 9.473, 17.23], [1.924, 6.688, 17.227], [-4.693, 12.263, 17.208], [-2.95, 9.487, 17.224], [-1.207, 6.69, 17.239], [0.532, 3.907, 17.218], [-6.081, 9.484, 17.21], [-2.83, 7.624, 18.96], [-1.088, 4.836, 18.959], [0.65, 2.055, 18.951], [-5.961, 7.624, 18.958], [-4.221, 4.838, 18.96], [1.694, 10.403, 18.958], [3.433, 7.624, 18.955], [-3.18, 13.191, 18.952], [-1.44, 10.407, 18.959], [0.304, 7.622, 18.958], [2.042, 4.838, 18.954], [-4.571, 10.408, 18.952], [-2.722, 5.767, 18.964], [-0.978, 2.982, 18.955], [-7.591, 8.551, 18.952], [-1.681, 14.117, 18.958], [0.061, 11.333, 18.955], [1.802, 8.55, 18.96], [-4.809, 14.117, 18.953], [-3.072, 11.337, 18.955], [-1.331, 8.552, 18.962], [0.412, 5.764, 18.96], [-6.197, 11.333, 18.953], [-4.462, 8.553, 18.955], [-4.342, 6.696, 20.69], [-2.6, 3.911, 20.693], [-0.858, 1.126, 20.692], [-3.299, 15.047, 20.691], [-1.558, 12.263, 20.688], [0.183, 9.477, 20.691], [1.922, 6.694, 20.691], [-4.689, 12.264, 20.69], [-2.951, 9.481, 20.69], [-1.207, 6.695, 20.691], [0.53, 3.913, 20.69], [-6.08, 9.482, 20.689], [-2.83, 7.624, 22.424], [-1.089, 4.84, 22.426], [0.649, 2.06, 22.424], [-5.961, 7.626, 22.425], [-4.221, 4.84, 22.424], [1.694, 10.404, 22.424], [3.432, 7.623, 22.427], [-3.176, 13.189, 22.43], [-1.436, 10.407, 22.422], [0.303, 7.622, 22.427], [2.04, 4.842, 22.431], [-4.569, 10.411, 22.422], [-2.721, 5.767, 22.425], [-0.98, 2.985, 22.424], [-7.592, 8.553, 22.426], [-1.678, 14.117, 22.426], [0.063, 11.333, 22.424], [1.802, 8.55, 22.428], [-4.809, 14.119, 22.425], [-3.069, 11.338, 22.421], [-1.33, 8.551, 22.426], [0.41, 5.769, 22.43], [-6.202, 11.339, 22.424], [-4.462, 8.553, 22.42], [-4.34, 6.695, 24.152], [-2.595, 3.905, 24.159], [-0.862, 1.128, 24.163], [-3.301, 15.048, 24.166], [-1.556, 12.262, 24.162], [0.182, 9.474, 24.16], [1.922, 6.695, 24.17], [-4.687, 12.27, 24.161], [-2.953, 9.49, 24.148], [-1.21, 6.694, 24.165], [0.533, 3.913, 24.167], [-6.084, 9.486, 24.152]]}}, {"contact_face": "(10-10)", "contact_strains_percent": [5.2, -5.2], "area_angstrom2": 87.1, "formula": "B80Hf48In40P47", "electron_barrier_eV": 0.42, "hole_barrier_eV": 0.92, "interface_energy_J_per_m2": 1.23, "k_mesh": [4, 4, 1], "largest_force_eV_per_angstrom": 0.037, "relaxation_settled": true, "thickest_mixed_layer_angstrom": 0.0, "contact_atoms": 128, "contact_atoms_over_3.6_angstrom_from_the_semiconductors": 84, "structure_from_the_learned_potential": {"lattice_angstrom": [[4.174, 8.349, 0.0], [-8.349, 4.174, 0.0], [-1.51, -3.963, 40.635]], "species": ["Hf", "Hf", "Hf", "Hf", "Hf", "Hf", "Hf", "Hf", "B", "B", "B", "B", "B", "B", "B", "B", "B", "B", "B", "B", "B", "B", "B", "B", "Hf", "Hf", "Hf", "Hf", "Hf", "Hf", "Hf", "Hf", "P", "P", "P", "P", "P", "P", "In", "In", "In", "In", "In", "P", "P", "P", "P", "P", "In", "In", "In", "In", "In", "P", "P", "P", "P", "P", "In", "In", "In", "In", "In", "P", "P", "P", "P", "P", "In", "In", "In", "In", "In", "P", "P", "P", "P", "P", "In", "In", "In", "In", "In", "P", "P", "P", "P", "P", "In", "In", "In", "In", "In", "P", "P", "P", "P", "P", "In", "In", "In", "In", "In", "P", "P", "P", "P", "P", "In", "In", "In", "In", "In", "P", "P", "P", "P", "P", "P", "Hf", "Hf", "Hf", "Hf", "Hf", "Hf", "Hf", "Hf", "B", "B", "B", "B", "B", "B", "B", "B", "B", "B", "B", "B", "B", "B", "B", "B", "Hf", "Hf", "Hf", "Hf", "Hf", "Hf", "Hf", "Hf", "B", "B", "B", "B", "B", "B", "B", "B", "B", "B", "B", "B", "B", "B", "B", "B", "Hf", "Hf", "Hf", "Hf", "Hf", "Hf", "Hf", "Hf", "B", "B", "B", "B", "B", "B", "B", "B", "B", "B", "B", "B", "B", "B", "B", "B", "Hf", "Hf", "Hf", "Hf", "Hf", "Hf", "Hf", "Hf", "B", "B", "B", "B", "B", "B", "B", "B", "B", "B", "B", "B", "B", "B", "B", "B"], "cartesian_positions_angstrom": [[2.602, 8.849, -16.179], [-2.616, 3.637, -16.178], [-0.527, 7.809, -16.172], [0.512, 4.678, -16.173], [-1.571, 10.946, -16.156], [-6.792, 5.716, -16.156], [-4.704, 9.889, -16.154], [-3.659, 6.773, -16.154], [0.527, 9.901, -15.284], [-0.537, 2.585, -15.283], [-1.563, 5.729, -15.28], [1.552, 6.758, -15.281], [-2.607, 8.857, -15.249], [-3.662, 11.98, -15.249], [-5.753, 7.805, -15.249], [-4.697, 4.681, -15.249], [-2.092, 2.068, -14.409], [-3.131, 5.212, -14.388], [3.119, 7.275, -14.39], [-1.042, 9.384, -14.379], [1.028, 3.103, -14.379], [-6.267, 4.156, -14.364], [-0.006, 6.244, -14.357], [-4.181, 8.33, -14.344], [1.054, 8.338, -13.507], [-1.069, 4.15, -13.504], [2.053, 5.201, -13.453], [-2.065, 7.29, -13.451], [-0.047, 1.031, -13.448], [-4.137, 3.108, -13.442], [-3.137, 10.416, -13.375], [-5.226, 6.25, -13.377], [-6.267, 4.159, -12.343], [-3.074, 5.182, -12.32], [3.058, 7.316, -12.318], [-0.936, 9.316, -12.318], [0.923, 3.176, -12.318], [-4.182, 8.334, -12.297], [-2.096, 2.088, -10.691], [-2.62, 10.384, -10.305], [-5.74, 6.3, -10.311], [-1.464, 6.219, -10.252], [1.474, 6.284, -10.243], [2.059, 8.435, -8.935], [-2.062, 4.082, -8.931], [-6.261, 4.169, -8.873], [-2.12, 8.291, -8.852], [-6.226, 8.387, -8.846], [-0.001, 8.388, -7.388], [-4.15, 4.15, -7.415], [-4.173, 8.347, -7.323], [-0.027, 0.023, -7.419], [-0.003, 4.132, -7.385], [-4.171, 2.098, -5.901], [-4.175, 6.231, -5.91], [-4.172, 10.464, -5.913], [-0.002, 2.071, -5.9], [0.001, 6.261, -5.937], [2.087, 6.262, -4.428], [-2.087, 2.087, -4.428], [-2.087, 6.262, -4.428], [-2.087, 10.436, -4.428], [-6.262, 6.262, -4.428], [2.087, 8.349, -2.952], [-2.087, 4.174, -2.952], [-2.087, 8.349, -2.952], [-6.262, 4.174, -2.952], [2.087, 4.174, -2.952], [-4.174, 8.349, -1.476], [0.0, 0.0, -1.476], [0.0, 4.174, -1.476], [0.0, 8.349, -1.476], [-4.174, 4.174, -1.476], [-4.174, 10.436, 0.0], [0.0, 2.087, 0.0], [0.0, 6.262, 0.0], [-4.174, 2.087, 0.0], [-4.174, 6.262, 0.0], [-2.087, 6.262, 1.476], [-2.087, 10.436, 1.476], [-6.262, 6.262, 1.476], [2.087, 6.262, 1.476], [-2.087, 2.087, 1.476], [-2.087, 8.349, 2.952], [-6.262, 4.174, 2.952], [2.087, 4.174, 2.952], [2.087, 8.349, 2.952], [-2.087, 4.174, 2.952], [0.0, 4.174, 4.428], [0.0, 8.349, 4.428], [-4.174, 4.174, 4.428], [-4.174, 8.349, 4.428], [0.0, 0.0, 4.428], [-0.054, 6.256, 5.904], [-4.113, 2.086, 5.9], [-4.189, 6.257, 5.908], [-4.15, 10.442, 5.928], [-0.005, 2.085, 5.93], [-6.265, 6.214, 7.395], [2.046, 6.289, 7.32], [-2.067, 2.111, 7.443], [-2.135, 6.198, 7.408], [-2.003, 10.43, 7.36], [-2.058, 8.311, 8.838], [-6.258, 8.353, 8.81], [-6.102, 4.154, 8.896], [2.015, 8.35, 8.893], [-2.185, 4.162, 8.991], [-4.138, 11.866, 10.002], [-4.155, 9.023, 10.101], [0.018, 4.536, 10.256], [-0.062, 8.188, 10.474], [-4.194, 4.372, 10.766], [0.052, 2.77, 12.379], [-1.077, 5.948, 12.406], [-5.091, 7.963, 12.414], [-3.144, 1.78, 12.425], [-7.161, 3.821, 12.43], [2.137, 6.958, 12.431], [1.091, 4.889, 13.518], [0.012, 8.008, 13.524], [-1.006, 0.703, 13.524], [-4.087, 10.096, 13.551], [-6.174, 5.925, 13.559], [-2.08, 3.858, 13.572], [-5.158, 2.821, 13.588], [-3.08, 6.955, 13.594], [-2.034, 9.057, 14.435], [0.047, 2.806, 14.457], [2.138, 6.969, 14.462], [-3.085, 1.751, 14.487], [-4.123, 4.887, 14.5], [-7.26, 3.848, 14.493], [-5.154, 8.025, 14.498], [-1.01, 5.917, 14.514], [1.618, 3.323, 15.349], [-1.519, 2.277, 15.351], [0.565, 6.44, 15.359], [3.707, 7.495, 15.36], [-0.48, 9.578, 15.372], [-3.593, 8.541, 15.377], [-5.683, 4.37, 15.387], [-2.568, 5.401, 15.397], [0.57, 1.24, 16.257], [1.613, 8.533, 16.258], [2.659, 5.412, 16.261], [-0.472, 4.359, 16.264], [-2.557, 10.624, 16.272], [-1.52, 7.498, 16.278], [-3.607, 3.319, 16.279], [-4.646, 6.453, 16.281], [-3.604, 8.541, 17.195], [-2.554, 5.407, 17.205], [0.572, 6.45, 17.18], [1.617, 3.323, 17.18], [-5.697, 4.364, 17.198], [-0.467, 9.579, 17.191], [-1.515, 2.272, 17.179], [3.705, 7.497, 17.179], [-5.168, 8.02, 18.106], [-4.126, 4.887, 18.116], [-0.994, 5.929, 18.107], [0.05, 2.798, 18.101], [-7.256, 3.844, 18.105], [-2.038, 9.062, 18.111], [-3.081, 1.753, 18.103], [2.137, 6.973, 18.1], [-6.215, 5.932, 19.007], [-5.17, 2.8, 19.009], [-2.038, 3.841, 19.007], [-0.995, 0.712, 19.001], [-4.127, 10.108, 19.005], [-3.082, 6.976, 19.01], [0.05, 8.017, 19.005], [1.092, 4.887, 19.002], [-5.169, 8.018, 19.912], [-4.125, 4.888, 19.916], [-0.991, 5.931, 19.912], [0.051, 2.798, 19.91], [-7.256, 3.843, 19.912], [-2.037, 9.063, 19.914], [-3.079, 1.755, 19.911], [2.138, 6.974, 19.909], [1.617, 3.321, 20.829], [-5.691, 4.366, 20.833], [-2.561, 5.409, 20.831], [-1.516, 2.277, 20.827], [3.704, 7.496, 20.828], [-3.603, 8.541, 20.832], [-0.474, 9.585, 20.83], [0.572, 6.452, 20.827], [0.572, 1.233, 21.732], [-2.561, 10.629, 21.736], [-3.605, 3.325, 21.733], [1.614, 8.541, 21.728], [2.659, 5.408, 21.731], [-4.648, 6.454, 21.736], [-1.518, 7.5, 21.732], [-0.473, 4.366, 21.728], [1.617, 3.318, 22.635], [-5.689, 4.366, 22.643], [-2.558, 5.412, 22.636], [-1.514, 2.278, 22.629], [3.704, 7.494, 22.636], [-3.602, 8.541, 22.641], [-0.472, 9.588, 22.636], [0.573, 6.453, 22.627], [0.054, 2.796, 23.544], [-7.257, 3.841, 23.564], [-4.123, 4.893, 23.564], [-3.085, 1.761, 23.544], [2.146, 6.974, 23.541], [-5.168, 8.014, 23.562], [-2.037, 9.068, 23.562], [-1.002, 5.933, 23.542]]}, "structure_relaxed_in_r2scan": {"lattice_angstrom": [[4.174, 8.349, 0.0], [-8.349, 4.174, 0.0], [-1.526, -3.971, 40.702]], "species": ["Hf", "Hf", "Hf", "Hf", "Hf", "Hf", "Hf", "Hf", "B", "B", "B", "B", "B", "B", "B", "B", "B", "B", "B", "B", "B", "B", "B", "B", "Hf", "Hf", "Hf", "Hf", "Hf", "Hf", "Hf", "Hf", "P", "P", "P", "P", "P", "P", "In", "In", "In", "In", "In", "P", "P", "P", "P", "P", "In", "In", "In", "In", "In", "P", "P", "P", "P", "P", "In", "In", "In", "In", "In", "P", "P", "P", "P", "P", "In", "In", "In", "In", "In", "P", "P", "P", "P", "P", "In", "In", "In", "In", "In", "P", "P", "P", "P", "P", "In", "In", "In", "In", "In", "P", "P", "P", "P", "P", "In", "In", "In", "In", "In", "P", "P", "P", "P", "P", "In", "In", "In", "In", "In", "P", "P", "P", "P", "P", "P", "Hf", "Hf", "Hf", "Hf", "Hf", "Hf", "Hf", "Hf", "B", "B", "B", "B", "B", "B", "B", "B", "B", "B", "B", "B", "B", "B", "B", "B", "Hf", "Hf", "Hf", "Hf", "Hf", "Hf", "Hf", "Hf", "B", "B", "B", "B", "B", "B", "B", "B", "B", "B", "B", "B", "B", "B", "B", "B", "Hf", "Hf", "Hf", "Hf", "Hf", "Hf", "Hf", "Hf", "B", "B", "B", "B", "B", "B", "B", "B", "B", "B", "B", "B", "B", "B", "B", "B", "Hf", "Hf", "Hf", "Hf", "Hf", "Hf", "Hf", "Hf", "B", "B", "B", "B", "B", "B", "B", "B", "B", "B", "B", "B", "B", "B", "B", "B"], "cartesian_positions_angstrom": [[2.605, 8.857, -16.203], [-2.61, 3.647, -16.204], [-0.52, 7.822, -16.191], [0.515, 4.682, -16.192], [-1.563, 10.951, -16.174], [-6.791, 5.727, -16.175], [-4.704, 9.9, -16.178], [-3.651, 6.778, -16.178], [0.527, 9.91, -15.302], [-0.532, 2.593, -15.302], [-1.562, 5.733, -15.304], [1.557, 6.769, -15.302], [-2.61, 8.868, -15.271], [-3.661, 11.988, -15.273], [-5.743, 7.808, -15.269], [-4.694, 4.69, -15.272], [-2.089, 2.078, -14.4], [-3.125, 5.219, -14.402], [3.123, 7.286, -14.402], [-1.043, 9.395, -14.39], [1.039, 3.11, -14.388], [-6.264, 4.165, -14.383], [-0.002, 6.254, -14.37], [-4.177, 8.34, -14.367], [1.056, 8.353, -13.518], [-1.058, 4.154, -13.522], [2.067, 5.207, -13.453], [-2.072, 7.298, -13.453], [-0.033, 1.03, -13.445], [-4.145, 3.124, -13.444], [-3.137, 10.43, -13.358], [-5.215, 6.249, -13.358], [-6.263, 4.164, -12.364], [-3.041, 5.183, -12.325], [3.042, 7.322, -12.327], [-0.932, 9.319, -12.318], [0.925, 3.186, -12.317], [-4.178, 8.34, -12.318], [-2.1, 2.069, -10.613], [-2.716, 10.394, -10.286], [-5.641, 6.29, -10.285], [-1.442, 6.268, -10.185], [1.439, 6.233, -10.195], [2.063, 8.396, -8.926], [-2.067, 4.102, -8.93], [-6.264, 4.167, -8.9], [-2.123, 8.337, -8.829], [-6.23, 8.347, -8.828], [0.002, 8.387, -7.378], [-4.166, 4.146, -7.426], [-4.176, 8.346, -7.311], [-0.011, 0.019, -7.425], [-0.007, 4.125, -7.379], [-4.171, 2.102, -5.894], [-4.176, 6.223, -5.9], [-4.174, 10.468, -5.899], [-0.004, 2.064, -5.893], [-0.001, 6.257, -5.922], [2.087, 6.262, -4.428], [-2.087, 2.087, -4.428], [-2.087, 6.262, -4.428], [-2.087, 10.436, -4.428], [-6.262, 6.262, -4.428], [2.087, 8.349, -2.952], [-2.087, 4.174, -2.952], [-2.087, 8.349, -2.952], [-6.262, 4.174, -2.952], [2.087, 4.174, -2.952], [-4.174, 8.349, -1.476], [0.0, 0.0, -1.476], [0.0, 4.174, -1.476], [0.0, 8.349, -1.476], [-4.174, 4.174, -1.476], [-4.174, 10.436, 0.0], [0.0, 2.087, 0.0], [0.0, 6.262, 0.0], [-4.174, 2.087, 0.0], [-4.174, 6.262, 0.0], [-2.087, 6.262, 1.476], [-2.087, 10.436, 1.476], [-6.262, 6.262, 1.476], [2.087, 6.262, 1.476], [-2.087, 2.087, 1.476], [-2.087, 8.349, 2.952], [-6.262, 4.174, 2.952], [2.087, 4.174, 2.952], [2.087, 8.349, 2.952], [-2.087, 4.174, 2.952], [0.0, 4.174, 4.428], [0.0, 8.349, 4.428], [-4.174, 4.174, 4.428], [-4.174, 8.349, 4.428], [0.0, 0.0, 4.428], [-0.045, 6.261, 5.905], [-4.102, 2.087, 5.884], [-4.158, 6.255, 5.884], [-4.12, 10.44, 5.906], [0.01, 2.092, 5.9], [-6.242, 6.213, 7.34], [2.084, 6.282, 7.295], [-2.045, 2.15, 7.412], [-2.133, 6.225, 7.423], [-1.979, 10.404, 7.358], [-2.024, 8.33, 8.882], [-6.212, 8.322, 8.754], [-6.09, 4.162, 8.836], [2.08, 8.384, 8.824], [-2.112, 4.171, 8.977], [-4.103, 11.9, 9.942], [-4.157, 9.067, 10.058], [0.098, 4.84, 10.128], [0.057, 7.884, 10.379], [-4.166, 4.323, 10.651], [0.033, 2.799, 12.419], [-1.112, 5.951, 12.481], [-5.08, 7.942, 12.417], [-3.171, 1.772, 12.429], [-7.181, 3.805, 12.438], [2.096, 6.967, 12.437], [1.069, 4.884, 13.502], [0.0, 8.012, 13.529], [-1.022, 0.711, 13.519], [-4.114, 10.105, 13.555], [-6.209, 5.935, 13.576], [-2.083, 3.845, 13.593], [-5.166, 2.84, 13.583], [-3.099, 6.955, 13.638], [-2.052, 9.064, 14.464], [0.026, 2.806, 14.48], [2.112, 6.973, 14.478], [-3.104, 1.752, 14.501], [-4.144, 4.892, 14.496], [-7.272, 3.851, 14.514], [-5.168, 8.027, 14.516], [-1.032, 5.92, 14.538], [1.602, 3.33, 15.378], [-1.54, 2.272, 15.386], [0.544, 6.445, 15.379], [3.689, 7.498, 15.375], [-0.498, 9.583, 15.391], [-3.617, 8.55, 15.4], [-5.703, 4.373, 15.409], [-2.585, 5.401, 15.431], [0.556, 1.24, 16.281], [1.592, 8.539, 16.282], [2.648, 5.411, 16.281], [-0.496, 4.36, 16.291], [-2.572, 10.63, 16.296], [-1.542, 7.497, 16.304], [-3.625, 3.316, 16.302], [-4.664, 6.459, 16.311], [-3.623, 8.546, 17.217], [-2.577, 5.406, 17.227], [0.555, 6.45, 17.201], [1.595, 3.328, 17.202], [-5.713, 4.368, 17.218], [-0.485, 9.584, 17.211], [-1.534, 2.275, 17.201], [3.685, 7.5, 17.2], [-5.187, 8.022, 18.14], [-4.14, 4.89, 18.145], [-1.008, 5.932, 18.139], [0.035, 2.802, 18.131], [-7.274, 3.845, 18.134], [-2.053, 9.067, 18.138], [-3.099, 1.755, 18.135], [2.118, 6.978, 18.127], [-6.229, 5.934, 19.033], [-5.184, 2.8, 19.037], [-2.055, 3.845, 19.036], [-1.01, 0.713, 19.029], [-4.141, 10.107, 19.033], [-3.098, 6.978, 19.039], [0.033, 8.022, 19.034], [1.077, 4.888, 19.032], [-5.187, 8.023, 19.942], [-4.14, 4.891, 19.944], [-1.006, 5.935, 19.94], [0.033, 2.8, 19.939], [-7.276, 3.845, 19.94], [-2.053, 9.065, 19.942], [-3.096, 1.756, 19.94], [2.12, 6.974, 19.936], [1.604, 3.324, 20.868], [-5.704, 4.368, 20.872], [-2.577, 5.412, 20.871], [-1.53, 2.278, 20.866], [3.692, 7.497, 20.867], [-3.618, 8.544, 20.872], [-0.489, 9.585, 20.87], [0.558, 6.456, 20.865], [0.555, 1.235, 21.773], [-2.574, 10.631, 21.776], [-3.614, 3.325, 21.773], [1.602, 8.542, 21.77], [2.643, 5.412, 21.773], [-4.66, 6.457, 21.777], [-1.53, 7.5, 21.775], [-0.488, 4.367, 21.77], [1.604, 3.323, 22.67], [-5.704, 4.368, 22.68], [-2.575, 5.415, 22.673], [-1.53, 2.28, 22.67], [3.69, 7.495, 22.67], [-3.618, 8.542, 22.679], [-0.49, 9.587, 22.672], [0.557, 6.455, 22.664], [0.039, 2.799, 23.594], [-7.268, 3.843, 23.612], [-4.139, 4.895, 23.612], [-3.098, 1.764, 23.595], [2.13, 6.976, 23.591], [-5.179, 8.017, 23.608], [-2.053, 9.071, 23.608], [-1.013, 5.936, 23.592]]}}], "notes_on_the_results": {"notes": ["in cells 1, 2 and 3 the two interfaces together are rich in the semiconductor's anions, as the search could choose among a face's endings and add atoms; a real contact with fewer to draw on could have another barrier", "the search could add or remove atoms at the chemical potentials given, as if from a reservoir, and the interface energy includes what that gained; had the two crystals been their only source, with pure elements left over, the same cells would give 3.02 J/m², or less if those elements reacted in turn"]}, "run_times": ["structure search with the learned potential PET-MAD, 7 runs (124 to 266 atoms): 518 to 1,013 s each on 16 vCPUs (AMD EPYC, Intel Xeon).", "r²SCAN relaxation in our DFT code, 2 runs (260 to 266 atoms): 345 to 554 s each on 60 vCPUs (Intel Xeon).", "r²SCAN single point in our DFT code (266 atoms): 732 s on 60 vCPUs (Intel Xeon).", "r²SCAN single point in our DFT code, 2 runs (215 to 260 atoms): 326 to 394 s each on 60 vCPUs (Intel Xeon).", "r²SCAN relaxation in our DFT code (215 atoms): 558 s on 16 vCPUs (AMD EPYC)."]}